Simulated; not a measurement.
{"formula": "Fr2ZnFe(CN)6", "space_group": "Fm-3m", "property": "electric field gradients and quadrupole couplings", "method": {"name": "r²SCAN", "program": "dft", "known_error": "In our tests on 74 crystals, 83 quadrupole couplings of various elements lay typically 10% from the measured ones, and within 25% four times in five, though small ones can be far off."}, "notes": ["The gradients are for atoms at rest. Vzz is the tensor's principal value of largest size. A coupling is the size of eQVzz/h, for the isotope's tabulated quadrupole moment Q (Stone, IAEA, INDC(NDS)-0833, 2021).", "The values leave out spin–orbit coupling.", "The remaining notes are on the crystal's structure and ground state.", "Nearly all the compounds of Fr from which the hull is built are copies of like elements' compounds, so a missing competing phase is likelier than usual.", "The gap in r²SCAN is typically 20 to 30% too narrow, by our tests."], "structure": {"cell": {"a": 10.373}, "sites": [["Fr", "8c", 0.25, 0.25, 0.25], ["Zn", "4a", 0, 0, 0], ["Fe", "4b", 0.5, 0.5, 0.5], ["C", "24e", 0.3185, 0, 0], ["N", "24e", 0.2059, 0, 0]], "relaxed_in": "r²SCAN", "starting_structure": "a guess, made by putting other elements into another crystal's structure, with its cell estimated from like compounds, by learned potentials and a fit to DFT's volumes"}, "values": {"sites": {"Fr": {"Vzz_1e21_V_per_m2": 0.0}, "Zn": {"Vzz_1e21_V_per_m2": 0.0}, "Fe": {"Vzz_1e21_V_per_m2": 0.0}, "C": {"Vzz_1e21_V_per_m2": -6.14, "asymmetry": 0.0}, "N": {"Vzz_1e21_V_per_m2": -5.52, "asymmetry": 0.0, "Vzz_axis": "along ⟨100⟩ (towards a neighbouring C)", "isotope": "14N", "quadrupole_coupling_size_MHz": 2.73, "highest_NQR_line_MHz": 2.05}}}, "ground_state": {"method": "r²SCAN", "program": "dft", "energy_above_hull_meV_per_atom": 0, "magnetic_order": "none"}, "notes_on_the_results": {"notes": ["Among the atoms of N, Vzz lies along 3 different directions.", "By Löwdin's projections, N's p orbital along the axis of Vzz holds 1.49 electrons, and the two across it 1.25 each on average. These counts move charge from anions to cations, so they compare only between sites with like neighbours, and to about 0.03 electron. In our tests such counts followed large changes of a gradient, but not always those of about 10%."]}, "run_times": {"this_property": ["r²SCAN single point with electric field gradients (16 atoms, 5×5×5 k-mesh): 14 s on 4 vCPUs (Intel Xeon).", "r²SCAN single point (16 atoms, 5×5×5 k-mesh): 17 s on 4 vCPUs (Intel Xeon).", "Together these used 2.1 vCPU-minutes."]}}